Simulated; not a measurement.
{"formula": "MoPd12Sn3", "space_group": "P4/mmm", "property": "Bader charges", "method": {"name": "r²SCAN, with Bader's analysis of the density", "program": "our DFT code", "known_error": "In our tests on over 100 crystals, our DFT code's and VASP's mean charges of an element differed by 0.01 e in the median, and by about 0.3 e at most, in perchlorates, where our DFT code's match a calculation with all the electrons."}, "notes": ["A Bader charge is not an oxidation state: in a salt it's usually smaller, and in an alloy it also counts how the atoms share the space.", "Our own script averages the atoms' charges, and gives any maximum of the density on a bond between two like atoms of a non-metal or metalloid to those atoms.", "Electrons between the atoms, as in an electride, count as an atom's unless the density has a maximum there.", "The values leave out spin–orbit coupling.", "The remaining notes are on the crystal's structure and ground state.", "r²SCAN can give a metal moments that are too large, or that the real one lacks, and can choose the wrong order."], "caution": "The crystal's structure or ground state is in some doubt; see the notes after the results.", "values": {"mean_charges_e": {"Mo": 1.04, "Pd": -0.3, "Sn": 0.84}, "mean_basin_volumes_Å3": {"Mo": 13.8, "Pd": 16.0, "Sn": 15.6}}, "structure": {"cell": {"a": 3.975, "c": 15.951}, "sites": [["Mo", "1a", 0, 0, 0], ["Pd", "1c", 0.5, 0.5, 0], ["Pd", "1d", 0.5, 0.5, 0.5], ["Pd", "2h", 0.5, 0.5, 0.2456], ["Pd", "4i", 0, 0.5, 0.1187], ["Pd", "4i", 0, 0.5, 0.3734], ["Sn", "1b", 0, 0, 0.5], ["Sn", "2g", 0, 0, 0.2498]], "relaxed_in": "r²SCAN", "starting_structure": "a calculated one from the Alexandria database"}, "ground_state": {"method": "r²SCAN", "program": "our DFT code", "energy_above_hull_meV_per_atom": 30, "magnetic_order": "ferromagnetic", "kind_of_order_is_decided_in_this_method": false}, "notes_on_the_results": {"notes": ["The remaining notes are on the crystal's structure and ground state.", "The magnetic order is undecided, since the lowest states are too close to rank with confidence."]}, "run_times": {"this_property": ["Our DFT code, r²SCAN single point with Bader charges (16 atoms, 1,152 k-points, spin-polarised): 3.3 min on 16 vCPUs (Intel Xeon)."]}}